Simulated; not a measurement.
{"formula": "Ba2Si5N8", "space_group": "Pmn2_1", "property": "effective masses", "method": {"name": "r²SCAN without spin–orbit coupling or phonons, as the bare bands' conductivity masses, averaged over each edge's carriers at 300 K", "program": "The DFT code and BoltzTraP2 26.3.1", "known_error": "In our tests against HSE06 with spin–orbit coupling, r²SCAN's mean masses were 8% off for the electrons of 12 semiconductors and 13% off for the holes of nine, which were mostly too light."}, "notes": ["A carrier's mass is the harmonic mean over directions.", "The distance to the next band is the least at one k-point, among the states within 0.1 eV of the edge.", "The remaining notes are on the crystal's structure and ground state.", "The gap in r²SCAN is typically 20 to 30% too narrow, by our tests."], "values": {"electron_mass_mₑ": 1.3, "electron_masses_by_direction_mₑ": {"along c": 0.64, "along a": 2.1, "along b": 4.4}, "electron_density_of_states_mass_mₑ": 2.4, "effective_density_of_conduction_states_at_300_K_per_cm3": 9.6e+19, "conduction_bottom_at": "Γ", "distance_to_the_next_conduction_band_eV": 0.17, "hole_mass_mₑ": 2.1, "hole_masses_by_direction_mₑ": {"along a": 0.78, "along b": 11, "along c": 12}, "hole_density_of_states_mass_mₑ": 5.3, "effective_density_of_valence_states_at_300_K_per_cm3": 3.1e+20, "valence_top_at": "Γ", "distance_to_the_next_valence_band_eV": 0.0}, "structure": {"cell": {"a": 5.783, "b": 6.968, "c": 9.387}, "sites": [["Ba", "2a", 0, 0.1201, 0], ["Ba", "2a", 0, 0.1443, 0.3676], ["Si", "2a", 0, 0.5804, 0.9073], ["Si", "2a", 0, 0.6002, 0.4713], ["Si", "2a", 0, 0.9476, 0.6903], ["Si", "4b", 0.2493, 0.6639, 0.1887], ["N", "2a", 0, 0.4236, 0.6032], ["N", "2a", 0, 0.5817, 0.0974], ["N", "2a", 0, 0.8013, 0.8385], ["N", "2a", 0, 0.8243, 0.5327], ["N", "4b", 0.2383, 0.0947, 0.6982], ["N", "4b", 0.2469, 0.5541, 0.3611]], "relaxed_in": "r²SCAN", "starting_structure": "a calculated one from the Materials Project"}, "ground_state": {"method": "r²SCAN", "program": "dft", "energy_above_hull_meV_per_atom": 0, "magnetic_order": "none"}, "run_times": {"this_property": ["r²SCAN single point with band energies, 5 runs (30 atoms, 24 k-points): from 15 s (bands at 36 k-points) to 89 s (bands at 320 k-points) on 16 vCPUs (AMD EPYC), summing to 4.7 min.", "r²SCAN single point with band energies (30 atoms, 24 k-points, bands at 2 k-points): 17 s on 4 vCPUs (AMD EPYC).", "BoltzTraP2, band interpolation and Boltzmann transport (30 atoms, 8 bands, 422 irreducible k-points): 4 s on 4 vCPUs (Intel Xeon).", "Together these used 77 vCPU-minutes."]}}